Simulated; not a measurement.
{"formula": "CeAg2ZnF8", "space_group": "P-1", "property": "electric field gradients and quadrupole couplings", "method": {"name": "r²SCAN", "program": "dft", "known_error": "In our tests on 74 crystals, 83 quadrupole couplings of various elements lay typically 10% from the measured ones, and within 25% four times in five, though small ones can be far off."}, "notes": ["The gradients are for atoms at rest. Vzz is the tensor's principal value of largest size. A coupling is the size of eQVzz/h, for the isotope's tabulated quadrupole moment Q (Stone, IAEA, INDC(NDS)-0833, 2021). A site's number counts its element's sites in the structure's order.", "Spin–orbit coupling is left out, which can move the gradients at and beside Ce. In our tests it moved some heavy elements' by next to nothing, and Bi's in Bi₂Se₃ by over half.", "The remaining notes are on the crystal's structure and ground state.", "r²SCAN puts Cu's and Ag's filled d levels too high, so such a compound's gap is typically 1 to 2 eV too narrow, and can close."], "caution": "Some of these results are doubtful; see the notes after them.", "structure": {"cell": {"a": 3.831, "b": 5.589, "c": 8.043, "alpha": 85.75, "beta": 89.2, "gamma": 88.43}, "sites": [["Ag", "2i", 0.4894, 0.4632, 0.2868], ["Ce", "1a", 0, 0, 0], ["Zn", "1b", 0, 0, 0.5], ["F", "2i", 0.0043, 0.1396, 0.2672], ["F", "2i", 0.0125, 0.3145, 0.824], ["F", "2i", 0.4056, 0.7886, 0.4619], ["F", "2i", 0.4979, 0.2125, 0.0461]], "relaxed_in": "r²SCAN", "starting_structure": "a calculated one from the Alexandria database"}, "values": {"sites": {"Ag": {"Vzz_1e21_V_per_m2": 3.41, "asymmetry": 0.59}, "Ce": {"Vzz_1e21_V_per_m2": null}, "Zn": {"Vzz_1e21_V_per_m2": 13.6, "asymmetry": 0.19, "Vzz_axis": "at 88° to its shortest bond (to F)", "isotope": "67Zn", "quadrupole_coupling_size_MHz": 40.0, "highest_NQR_line_MHz": 11.9}, "F1": {"Vzz_1e21_V_per_m2": 6.86, "asymmetry": 0.42}, "F2": {"Vzz_1e21_V_per_m2": -4.59, "asymmetry": 0.99}, "F3": {"Vzz_1e21_V_per_m2": 7.1, "asymmetry": 0.05}, "F4": {"Vzz_1e21_V_per_m2": -3.99, "asymmetry": 0.13}}}, "ground_state": {"method": "r²SCAN", "program": "dft", "energy_above_hull_meV_per_atom": 70, "magnetic_order": "none"}, "notes_on_the_results": {"notes": ["In 10²¹ V/m², Vzz comes out as −10.6 (asymmetry 0.62) at Ce. That isn't given as a value, since the f shell may be partly filled, and this calculation can't be relied on for which of its orbitals are filled.", "Where the asymmetry is near 1, Vzz's sign and axis say little."]}, "run_times": {"this_property": ["r²SCAN single point with electric field gradients (12 atoms, 240 k-points): 30 s on 16 vCPUs (Intel Xeon)."]}}